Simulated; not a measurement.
{"formula": "LuBi3O6", "space_group": "R-3", "property": "point defect", "of": {"defect": "Mg on Lu's site", "site": ["Lu", "3a", 0, 0, 0]}, "method": {"name": "HSE06 supercell at one k-point, with the atoms held where r²SCAN left them after a search in PBEsol, and corrected for its size", "program": "VASP 6.6.1, with our DFT code for the band gap and the permittivities, and pydefect 0.10.1 for the correction", "known_error": "Only two deep acceptors' levels were checked, which were 0.06 and 0.13 eV deeper than measured."}, "notes": ["This Mg has no valence electron left to give once the defect's charge is −1, so at +1 the further holes are on the host's atoms. Only the nearest neighbours are listed, so longer bonds may be left out.", "In such a compound of Bi, HSE06's gap may be too wide as well as too narrow, and the levels' depths err with it.", "The remaining notes are on the crystal's structure and ground state.", "With spin–orbit coupling a gap in r²SCAN is usually too narrow, so it needn't be nearer the real one than the gap without."], "caution": "Some of these results are doubtful; see the notes after them.", "structure": {"cell": {"a": 10.336, "c": 10.951}, "sites": [["Lu", "3a", 0, 0, 0], ["Lu", "3b", 0, 0, 0.5], ["Bi", "18f", 0.0494, 0.257, 0.2058], ["O", "18f", 0.021, 0.1737, 0.869], ["O", "18f", 0.0526, 0.202, 0.3921]], "relaxed_in": "r²SCAN", "starting_structure": "a calculated one from the Materials Project"}, "values": {"host_band_gap_eV": 3.45, "stable_charges": null, "transition_levels": [{"charges": "+1/-1", "above_valence_band_eV": null, "below_conduction_band_eV": null}]}, "ground_state": {"method": "r²SCAN", "program": "our DFT code", "energy_above_hull_meV_per_atom": 67, "magnetic_order": "none"}, "notes_on_the_results": {"notes": ["Charges from +1 to −1 were calculated, in a supercell of 60 atoms whose images lie 10.3 Å apart. There, at one mean-value k-point, away from Γ, VASP relaxed ten defect structures with PBEsol, and then, with r²SCAN, the best at each charge that the defect held. A relaxation stops, often at its first step in the second functional, once it is predicted to gain under 4 meV more in the first or 8 meV in the second, and that gain is counted. One that runs out of steps may have up to 50 meV left. The size correction (after Kumagai and Oba) uses a static permittivity of 19 to 41 by axis. Of two sites it is on the one that is lowest at a charge of −1, by 0.84 eV in PBEsol. Its other charges were started only there, and on another site its levels may differ.", "VASP then ran HSE06 on two of the defect's structures and on the perfect cell, with the atoms held. Those are the states that were stable in r²SCAN or might become so, and the hybrid hasn't tested any other charge. The valence-band top is the perfect cell's highest level, moved by r²SCAN's step from its k-point to the true top, and the gap of 3.5 eV is HSE06's by our DFT code. These values leave out spin–orbit coupling, which narrows the ground state's gap by 0.25 eV.", "As the Fermi level rises through the gap, the defect's charge seems to go from +1 to −1. (+1/−1) isn't settled: at a charge of 0, the search for a trapped hole found only one that has at most a quarter of its orbital on any one atom, and whose depth this method can't give. Such a carrier can still be a small polaron that one atom shares with its neighbours. By r²SCAN or r²SCAN+rVV10, with the self-interaction taken out, most that we examined had over two thirds of their orbital on seven atoms. Whatever that state's energy, the charges +1 and −1 cross 0.31 eV above the valence-band top and 3.14 eV below the conduction-band bottom, so the acceptor level is at least that deep. The charge of +1 may not be stable at all, since the state at a charge of 0 may lie lower.", "Counting from the valence-band top, the study from r²SCAN's energies, in the same gap, has (+1/−1) unsettled at 0.23 eV.", "At a charge of −1, it has 6 O at 2.14 Å, where Lu had 6 O at 2.22 Å. At a charge of +1, it has 6 O at 2.02 to 2.30 Å, where Lu had 6 O at 2.22 Å, and lies 0.3 Å off the site, and 2 O atoms have moved 0.7 to 0.8 Å off their sites, and two O have formed a bond of 1.53 Å.", "The remaining notes are on the crystal's structure and ground state.", "Without spin–orbit coupling, a wide gap in r²SCAN of an oxide of Bi is typically within about 10% of the measured edge of absorption."]}, "run_times": {"this_property": ["Our DFT code, r²SCAN single point (20 atoms, 54 k-points): 15 s on 4 vCPUs (AMD EPYC).", "Our DFT code, HSE06 single point with band energies (20 atoms, 54 k-points, bands at 1 k-point): 2.3 min on 16 vCPUs (AMD EPYC).", "Our DFT code, r²SCAN single point with band energies (20 atoms, 54 k-points, bands at 4 k-points): 6 s on 4 vCPUs (AMD EPYC 9R45).", "Our DFT code, r²SCAN DFPT Γ-point phonons, permittivity and Born charges with their ground state (20 atoms, 54 k-points, further k-points of its own for the field's response): 3.7 min on 4 vCPUs (Intel Xeon 6975P-C).", "pydefect, finite-size charge corrections, 17 runs: 2 to 3 s each on 4 vCPUs, summing to 39 s.", "Its runs, timed or not, include those on the perfect crystal, and the semilocal search for the defect's structures."]}}